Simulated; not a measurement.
{"formula": "LaNI", "space_group": "C2/m", "property": "relaxed structure and formation energy", "method": {"name": "r²SCAN+rVV10", "program": "dft", "known_error": "On layered crystals in our tests, it missed measured formation enthalpies by 0.08 eV per atom and volumes by 1.9% on average. Its competing phases and elements may have used any of our builds. Put on one zero, their energies agreed within 0.13 meV per atom in nine of ten, but about one magnetic run in fifty ended in another state."}, "notes": ["The values with spin–orbit coupling rest on a further run, with no atom moved. All the others leave it out.", "The hull is built from a list of measured and predicted phases of these elements, in the same method. Most of those were relaxed by a learned potential and then loosely by DFT, which in a few left the potential's cell as it was.", "The formation energy is relative to double hcp La, N₂ molecules and solid I₂."], "caution": "Some of these results are doubtful; see the notes after them.", "structure": {"cell": {"a": 7.643, "b": 3.951, "c": 10.77, "beta": 102.38}, "sites": [["La", "4i", 0.0991, 0, 0.374], ["N", "4i", 0.4077, 0, 0.4743], ["I", "4i", 0.2919, 0, 0.8376]], "relaxed_in": "r²SCAN+rVV10", "before_relaxation": {"source": "a calculated one from the Alexandria database", "space_group": "C2/m", "cell": {"a": 7.466, "b": 3.936, "c": 11.901, "beta": 100.08}, "sites": [["La", "4i", 0.0953, 0, 0.3799], ["N", "4i", 0.4212, 0, 0.4573], ["I", "4i", 0.2932, 0, 0.8127]]}}, "values": {"formation_energy_eV_per_atom": -1.58, "energy_above_hull_meV_per_atom": 36, "cohesive_energy_eV_per_atom": 5.07, "band_gap_eV": 0.81, "gap_is_direct": false, "least_direct_gap_eV": 0.92, "density_g_per_cm3": 5.85, "volume_Å3_per_atom": 26.47, "magnetic_order": "none", "formation_energy_with_spin_orbit_eV_per_atom": -1.573, "band_gap_with_spin_orbit_eV": 0.81, "least_direct_gap_with_spin_orbit_eV": 0.92, "dimensions_of_bonding": 2, "is_polar": false, "nearest_neighbours_Å": {"N–N": 1.4, "La–N": 2.37, "La–I": 3.26}, "neighbours": {"La": "5 N (1 at 2.37, 2 at 2.57 and 2 at 2.81 Å), 3 I (2 at 3.26 and 1 at 3.35 Å) and 1 La at 3.38 Å", "N": "1 N at 1.40 Å and 5 La (1 at 2.37, 2 at 2.57 and 2 at 2.81 Å)", "I": "3 La (2 at 3.26 and 1 at 3.35 Å)"}, "lowest_mixture_of_other_formulas": [{"formula": "La2NI3", "space_group": "P-1", "share_of_atoms": 0.5, "formation_energy_eV_per_atom": -1.859, "structure_is_by_analogy": true}, {"formula": "La2N2I", "space_group": "C2/m", "share_of_atoms": 0.417, "formation_energy_eV_per_atom": -1.64, "structure_is_from": "our own calculations"}, {"formula": "N2", "space_group": "P4_2/mnm", "share_of_atoms": 0.083, "formation_energy_eV_per_atom": -0.047, "structure_is_from": "the Materials Project"}], "energy_above_that_mixture_meV_per_atom": 36}, "notes_on_the_results": {"notes": ["DFT reaches this structure both by itself and after a learned potential has taken the relaxation's first steps. No distortion of lower symmetry was looked for, except any that an order of spins or orbitals brings, so the crystal may be unstable against one.", "Through its 5 N and 3 I, La shares faces with 3 La, and edges with 8 La.", "The strongest bonds, judged by their lengths, form layers, and the shortest contact between those is I–I at 4.19 Å.", "No moments survive from a start with parallel spins.", "The band gap is indirect, from a point near k = (0.57, 0.38, −0.13) to the zone-boundary point k = (1, 0, 0). The least direct gap lies at the zone-boundary point k = (1, 0, 0). Here k is in the reciprocal axes of the conventional cell.", "At its size, the gap in r²SCAN+rVV10 is typically 20 to 40% too narrow, by our tests, and can be under half the real one."]}, "run_times": {"relaxation_and_ground_state": ["The learned potential PET-MAD, first guess at the structure, which DFT may not use (6 atoms): 17 s on 4 vCPUs (AMD EPYC).", "r²SCAN+rVV10 single point, 5 runs (6 atoms): from 14 s (54 k-points, spin-polarised) to 30 s (288 k-points) on 4 vCPUs (Intel Xeon), summing to 1.7 min.", "r²SCAN+rVV10 relaxation, 2 runs (6 atoms): 11 s (240 k-points, 2 steps) and 20 s (120 k-points, 8 steps) on 16 vCPUs (Intel Xeon).", "r²SCAN+rVV10 relaxation, 2 runs (6 atoms): 20 s (60 k-points, 4 steps) and 31 s (54 k-points, 10 steps) on 4 vCPUs (Intel Xeon).", "r²SCAN+rVV10 single point with band energies (6 atoms, 144 k-points, bands at 230 k-points): 17 s on 16 vCPUs (Intel Xeon).", "r²SCAN+rVV10 single point with band energies (6 atoms, 144 k-points, bands at 28 k-points): 24 s on 4 vCPUs (Intel Xeon).", "r²SCAN+rVV10+SOC single point with band energies (6 atoms, 100 k-points, bands at 12 k-points): 9 s on 16 vCPUs (Intel Xeon).", "Together these used 28 vCPU-minutes."]}}